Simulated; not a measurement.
{"formula": "Nb4MnSi", "space_group": "P4/mcc", "property": "magnetic moments under pressure", "method": {"name": "r²SCAN, from cells of slightly less and more volume with the shape and atoms relaxed, at 0 K", "program": "dft", "known_error": "In our tests of r²SCAN on three strongly magnetic metals, the net moment's fall with pressure was within 12% of the measured one in two of them, but three times too small in YFe₂, and in 29 crystals whose d ln m/d ln V was 1 or more, another meta-GGA found no magnetic order in half, and typically differed by a factor of two in the rest."}, "notes": ["The remaining notes are on the crystal's structure and ground state.", "r²SCAN can give a metal moments that are too large, or that the real one lacks, and can choose the wrong order."], "structure": {"cell": {"a": 6.226, "c": 5.093}, "sites": [["Nb", "8m", 0.1562, 0.3386, 0], ["Mn", "2a", 0, 0, 0.25], ["Si", "2c", 0.5, 0.5, 0.25]], "relaxed_in": "r²SCAN", "starting_structure": "a calculated one from the Alexandria database"}, "values": {"log_moment_slope_with_log_volume": 2.3, "hydrostatic_bulk_modulus_GPa": 179}, "ground_state": {"method": "r²SCAN", "program": "dft", "energy_above_hull_meV_per_atom": 96, "magnetic_order": "antiferromagnetic"}, "notes_on_the_results": {"notes": ["With 2% less and more volume (steps of 0.02 in ln V), and the shape and atoms relaxed, in the same magnetic order, the pressure changes by +3.72 and −3.44 GPa, which is a bulk modulus of 179 GPa. Each 1% of volume changes a by 0.33% and c by 0.34%.", "The integral of the spin density's size, which is 0.55 μB per atom, changes by −4.55% when squeezed and by +4.66% when stretched, so d ln m/d ln V is 2.30."]}, "run_times": {"this_property": ["r²SCAN relaxation in a fixed cell, 5 runs (24 atoms, 250 k-points, spin-polarised): from 19 s to 39 s (both of those: 1 step) on 16 vCPUs, summing to 2.4 min."]}}